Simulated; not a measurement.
{"formula": "Ba5Bi2O2", "space_group": "P4/mmm", "property": "Raman spectrum", "method": {"name": "harmonic modes at Γ, from force constants by displacements in r²SCAN+rVV10, and Born charges and Raman tensors by perturbation theory in r²SCAN, with Placzek's formula for a powder's areas at 532 nm and 300 K, off resonance", "program": "The DFT code, with our own scripts for the modes, their symmetries and their areas", "known_error": "In our tests on 40 insulators, half of 110 measured Raman lines were met within 1.4%, and nine in ten within 7%."}, "notes": ["Strongest means of largest area. Widths aren't calculated, and a narrow line may stand taller.", "Only a few kinds of bond are examined in naming a mode's motion, so it may also stretch others.", "The vibrations are calculated without spin–orbit coupling, which can shift them with such heavy atoms.", "The remaining notes are on the crystal's structure and ground state.", "Without spin–orbit coupling, the gap in r²SCAN+rVV10 of a compound of Pb, Bi or Po can be far wider than the real one, as it is in PbTe and Bi₂Te₃.", "With spin–orbit coupling a gap in r²SCAN+rVV10 is usually too narrow, so it needn't be nearer the real one than the gap without."], "caution": "Some of these results are doubtful; see the notes after them.", "values": {"lines_allowed_by_symmetry": 6, "strongest_line_cm-1": null, "strongest_line_percent_of_area": null, "strongest_line_efficiency_1e-9_per_cm_per_sr": null, "total_efficiency_1e-9_per_cm_per_sr": null, "lines": [{"frequency_cm-1": 48, "symmetry": "Eg", "area_percent_of_strongest": null, "kinetic_energy_and_motion": "Ba 99%"}, {"frequency_cm-1": 63, "symmetry": "B1g", "area_percent_of_strongest": null, "kinetic_energy_and_motion": "Ba 100%"}, {"frequency_cm-1": 99, "symmetry": "A1g", "area_percent_of_strongest": null, "kinetic_energy_and_motion": "Ba 98%"}, {"frequency_cm-1": 102, "symmetry": "Eg", "area_percent_of_strongest": null, "kinetic_energy_and_motion": "Ba 99%"}, {"frequency_cm-1": 136, "symmetry": "Eg", "area_percent_of_strongest": null, "kinetic_energy_and_motion": "O 98%; stretches Ba–O"}, {"frequency_cm-1": 356, "symmetry": "A1g", "area_percent_of_strongest": null, "kinetic_energy_and_motion": "O 98%; stretches Ba–O"}], "optical_modes_by_where_symmetry_allows_them": {"Raman": "2A1g + B1g + 3Eg", "infrared": "4A2u + 5Eu", "neither Raman nor infrared": "B2u"}, "mean_electronic_permittivity": 8.39}, "structure": {"cell": {"a": 5.361, "c": 10.604}, "sites": [["Ba", "1a", 0, 0, 0], ["Ba", "4i", 0, 0.5, 0.28], ["Bi", "1c", 0.5, 0.5, 0], ["Bi", "1d", 0.5, 0.5, 0.5], ["O", "2g", 0, 0, 0.2409]], "relaxed_in": "r²SCAN+rVV10", "starting_structure": "a calculated one from the Alexandria database"}, "ground_state": {"method": "r²SCAN+rVV10", "program": "dft", "energy_above_hull_meV_per_atom": 42, "magnetic_order": "none"}, "notes_on_the_results": {"notes": ["In r²SCAN+rVV10 the least direct gap is only 0.48 eV, under our limit of 0.7 eV, below which a response of third order depends strongly on the gap, and may not be converged. So the lines' areas are unsettled, and nothing that rests on them counts as a value.", "Its lines under 50 cm⁻¹ aren't counted among the strongest, in the shares or in the efficiencies. They lie close to the laser's own line, and their areas go nearly as the inverse square of an unsure frequency. As calculated, and in percent of the strongest line above 50 cm⁻¹, the area is under 1 at 48 cm⁻¹.", "By the unsettled areas, the line of largest area above 50 cm⁻¹, at 136 cm⁻¹ and of symmetry Eg, has an efficiency of 2709 × 10⁻⁹ per cm and steradian, and 48% of the area of all the lines above 50 cm⁻¹. Together, they have 5668 × 10⁻⁹ per cm and steradian.", "The line at 99 cm⁻¹ is 73% as strong as the strongest, so the calculation's error could make them change places.", "For the three strongest lines above 50 cm⁻¹ by the unsettled areas, the sites with at least 15% of the kinetic energy are: O (98%) in the Eg line at 136 cm⁻¹; Ba2 (98%) in the A1g line at 99 cm⁻¹; O (98%) in the A1g line at 356 cm⁻¹. An element's sites are numbered in the structure's order.", "With a least direct gap of only 0.48 eV in r²SCAN+rVV10, the Raman strengths are rough, and in our test a gap of 1.2 eV gave ZnO the wrong strongest line. They grow fast as a gap narrows, so any error in the gap shows in them, and a laser of 2.33 eV that is near the real gap, or above it, gives other strengths, by resonance.", "A separate calculation of its harmonic spectrum, by frozen waves, found no imaginary mode at its own wavevectors."]}, "run_times": {"this_property": ["r²SCAN+rVV10 finite-difference Γ-point phonons with their ground state (9 atoms, 128 k-points): 3.2 min on 4 vCPUs (Intel Xeon 6975P-C).", "r²SCAN DFPT permittivity and Born charges with their ground state (9 atoms, 128 k-points, further k-points of its own for the field's response): 93 s on 4 vCPUs (Intel Xeon 6975P-C).", "r²SCAN DFPT Raman tensors and χ⁽²⁾ with their ground state (9 atoms, 75 k-points, 567-point k-mesh for the density and further k-points of its own for the field's response): 6.2 min on 16 vCPUs (AMD EPYC).", "Together these used 2.0 vCPU-hours."]}}